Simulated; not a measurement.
{"formula": "Ag", "space_group": "Fm-3m", "property": "optical response and colour of a metal", "method": {"name": "r²SCAN", "program": "dft", "known_error": "In our tests on 21 metals, its reflectance near 633 nm missed the measured one by 4 percentage points in the median, but by 19 to 28 in copper, TiN and AuAl₂, and in an earlier test by 38 in VN."}, "notes": ["The spectrum is that of independent particles, without local fields or spin–orbit coupling. The free electrons' damping isn't calculated, but taken as 0.1 eV. The transitions between bands are smeared by 0.1 eV, and their lifetimes, which would smooth peaks and dips, are left out.", "A reflectance is a flat surface's at normal incidence, and the colour is that of its mirror reflection in daylight. They and ε are means over polarisations. The film is free-standing and has that mean ε, and the sunlight is AM1.5G. The sphere is far smaller than the wavelength, and a value for a range is a mean over photon energy.", "r²SCAN puts the filled d bands of Ag too high, so any transitions from them begin too low, in a true metal by some tenths of an eV.", "The lowest plasmon is taken as the first energy at which ε₁ rises through zero with an ε₂ under 2, or under 5 if that zero is sharp. The strongest peak of energy loss can lie far higher."], "values": {"unscreened_plasma_energy_of_free_electrons_eV": 9.33, "lowest_plasmon_eV": 3.25, "interband_onset_eV": 3.31, "width_of_clear_window_above_plasmon_eV": 0.05, "reflectance_percent": {"450 nm": 95, "550 nm": 97, "633 nm": 97, "650 nm": 97}, "permittivity_at_633_nm": {"ε1": -18, "ε2": 1.2}, "interband_ε2": {"0.5 eV": 0.0, "0.75 eV": 0.0, "1 eV": 0.0, "1.25 eV": 0.0, "1.5 eV": 0.0, "2 eV": 0.0, "3 eV": 0.0, "5 eV": 4.3}, "plasmonic_quality_−ε1/ε2_at_633_nm": 15, "colour_CIELAB": {"L*": 99, "a*": 0, "b*": 1, "C*": 1}, "sunlight_absorbed_by_an_opaque_piece_percent": 6, "daylight_through_a_10_nm_film_percent": 60, "absorption_of_a_small_sphere_in_water_um2_per_um3": {"400 to 700 nm": 70, "700 to 1350 nm": 0.37}, "mean_interband_ε2_from_800_to_2500_nm": 0.0}, "measured": ["The measured plasma energy is 9.01 eV, from infrared optical properties (assessed by Ordal et al., Applied Optics, 1985).", "Measured: plasma energy 9.2 eV (optical constants).", "Measured: plasma energy 9 eV (approximate, Drude plasma energy)."], "structure": {"cell": {"a": 4.105}, "sites": [["Ag", "4a", 0, 0, 0]], "relaxed_in": "r²SCAN", "starting_structure": "a calculated one from the Open Quantum Materials Database"}, "ground_state": {"method": "r²SCAN", "program": "dft", "energy_above_hull_meV_per_atom": 0, "magnetic_order": "none"}, "notes_on_the_results": {"notes": ["With the transitions between bands, the lowest plasmon lies at 3.25 eV, where the mean ε₁ rises through zero and ε₂, with the free electrons' part, is 0.80.", "Up to 8 eV, the mean ε₂ of the transitions between bands has a local peak of 5.8 at 3.9 eV. It first reaches 1 at 3.31 eV. It stays under 1 from the plasmon up to 3.31 eV, which is a clear window of 0.05 eV, less than the transitions are smeared by.", "Between 0.5 and 5 eV, a small sphere of it in water absorbs with its most prominent peak at 2.95 eV, where its cross-section for each volume is 934 μm² per μm³ and ε is −3.5 + 0.34i. The sphere's plasmon needs ε₁ near −3.5 and a small ε₂.", "The remaining notes are on the crystal's structure and ground state.", "The crystal's relaxation began in space group R-3m with 1 atom in the primitive cell, and ended within 0.03 Å of the higher symmetry of space group Fm-3m."]}, "run_times": {"this_property": ["r²SCAN single point with independent-particle optics (1 atom, 15×15×15 k-mesh, 17 bands, k·p interpolation between the k-points): 12 s on 4 vCPUs (AMD EPYC)."]}}